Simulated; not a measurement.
{"formula": "CsKCdF4", "space_group": "I4mm", "property": "Bader charges", "method": {"name": "r²SCAN, with Bader's analysis of the density", "program": "our DFT code", "known_error": "In our tests on over 100 crystals, our DFT code's and VASP's mean charges of an element differed by 0.01 e in the median, and by about 0.3 e at most, in perchlorates, where our DFT code's match a calculation with all the electrons."}, "notes": ["A Bader charge is not an oxidation state: in a salt it's usually smaller, and in an alloy it also counts how the atoms share the space.", "Our own script averages the atoms' charges, and gives any maximum of the density on a bond between two like atoms of a non-metal or metalloid to those atoms.", "The remaining notes are on the crystal's structure and ground state.", "The gap of a halide in r²SCAN is typically 25 to 35% too narrow, by our tests."], "structure": {"cell": {"a": 4.428, "c": 14.052}, "sites": [["Cs", "2a", 0, 0, 0], ["K", "2a", 0, 0, 0.2879], ["Cd", "2a", 0, 0, 0.6475], ["F", "2a", 0, 0, 0.4888], ["F", "2a", 0, 0, 0.8034], ["F", "4b", 0, 0.5, 0.1574]], "relaxed_in": "r²SCAN", "starting_structure": "a calculated one from the Alexandria database"}, "values": {"mean_charges_e": {"Cs": 0.91, "K": 0.91, "Cd": 1.47, "F": -0.82}, "mean_basin_volumes_Å3": {"Cs": 33.9, "K": 21.5, "Cd": 13.6, "F": 16.5}}, "ground_state": {"method": "r²SCAN", "program": "our DFT code", "energy_above_hull_meV_per_atom": 32, "magnetic_order": "none"}, "run_times": {"this_property": ["Our DFT code, r²SCAN single point with Bader charges (7 atoms, 288 k-points): 17 s on 4 vCPUs (Intel Xeon)."]}}